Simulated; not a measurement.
{"formula": "Cs2PaAt6", "space_group": "Fm-3m", "property": "refractive index and optical absorption", "method": {"name": "r²SCAN+rVV10 by independent particles, moved to HSE06's gap, without excitons, local fields, phonons or spin–orbit coupling", "program": "dft", "known_error": "We have no test on magnets, and in our tests on 54 other crystals with direct gaps over 1.2 eV, it missed the refractive index measured below the gap by 3% on average."}, "notes": ["Spin–orbit coupling, which is left out, splits a partly filled f shell, and may change the gap and this spectrum markedly.", "The onsets share the error of HSE06's gap. We have no test on such magnets, and in our tests on four magnetic dioxides of actinides HSE06 missed the measured gap by 0.3 eV on average.", "The remaining notes are on the crystal's structure and ground state.", "Nearly all the compounds of At from which the hull is built are copies of like elements' compounds, so a missing competing phase is likelier than usual.", "Few compounds of Pa have been made, so a missing competing phase is likelier than usual.", "Spin–orbit coupling, left out unless a result names it, is strong in At. In our r²SCAN tests it raised four astatides' formation energies by 0.2 eV per At atom, lowered KAtF₄'s by as much, and narrowed the astatides' gaps by up to 0.9 eV.", "A partly filled 5f shell has several states in r²SCAN, and a calculation can end in one that is up to 0.1 eV per atom above the lowest, with another gap and another ranking of the magnetic orders.", "With moments on an open 5f shell, the gap in r²SCAN+rVV10 was typically one to two thirds of HSE06's in our tests, both without spin–orbit coupling, which may narrow them.", "With spin–orbit coupling a gap in r²SCAN+rVV10 is usually too narrow, so it needn't be nearer the real one than the gap without.", "r²SCAN+rVV10 can choose the wrong magnetic order, or give one to a crystal that really has none."], "caution": "Some of these results are doubtful; see the notes after them.", "structure": {"cell": {"a": 12.153}, "sites": [["Cs", "8c", 0.25, 0.25, 0.25], ["Pa", "4a", 0, 0, 0], ["At", "24e", 0.2563, 0, 0]], "relaxed_in": "r²SCAN+rVV10", "starting_structure": "a guess, made by putting other elements into another crystal's structure, with its cell estimated from like compounds, by learned potentials and a fit to DFT's volumes"}, "values": {"refractive_index_at_long_wavelengths": 1.96, "electronic_permittivity": 3.85, "refractive_index_at_589_nm": 2.02, "abbe_number": 24, "onset_of_direct_absorption_at_1_per_μm_eV": 4.16, "onset_above_band_gap_eV": 1.01, "onset_of_direct_absorption_at_10_per_μm_eV": 4.79, "direct_absorption_at_589_nm_per_μm": 0, "efficiency_of_an_ideal_solar_cell_0.5_μm_thick_by_direct_absorption_percent": 0.1}, "ground_state": {"method": "r²SCAN+rVV10", "program": "dft", "energy_above_hull_meV_per_atom": 0, "magnetic_order": "antiferromagnetic"}, "notes_on_the_results": {"notes": ["Every transition is moved up by 2.07 eV, which makes the least direct gap 3.18 eV, as in HSE06. The band gap in HSE06 is 3.15 eV, and without phonons nothing is absorbed between the two.", "The transition across r²SCAN+rVV10's least direct gap is forbidden or nearly so: its Kane energy 2|p|²/m is under 0.01 eV. The first transition at that point whose mean Kane energy is 1 eV or more lies 2.59 eV higher.", "Direct absorption that is under 1 per μm, but can still matter in a thick piece, begins at the least direct gap of 3.18 eV.", "The polarisations' onsets lie close together: their spread, from where one reaches 1 per μm to where all do, is 0.04 eV.", "Up to 10 eV, the mean ε₂, smoothed by 0.1 eV, has peaks of 4.8 at 6.1 eV, 6.0 at 7.8 eV and 6.0 at 9.3 eV.", "Sunlight (AM1.5G) offers 1.2 mA/cm² above the band gap of 3.15 eV, of which a film 500 nm thick on a mirror, with no reflection at its front, absorbs 0.0. With only the radiative loss of a perfect absorber with that gap, a film's efficiency would be 0.1%. That is as uncertain as the absorption near the edge.", "The shift exceeds the gap that it corrects, so the strength of the absorption near the edge is uncertain. Where that absorption is strong, the index is uncertain too, even at long wavelengths. In a magnet one shift for all transitions is crude, and those within an ion's own shell, which colour many such crystals, are missing. With Pa and At, spin–orbit coupling could lower the edge by anything from almost nothing to about 1.2 eV, and no value from this spectrum is corrected for that. If p, d or f levels of Pa and At form a band edge, spin–orbit coupling mixes them, which can brighten a weak or forbidden transition, though not one that parity forbids. r²SCAN+rVV10 misplaces the f levels of Pa, so the transitions from or to them are unreliable.", "The order of its spins splits polarisations that the given structure makes alike, so the spread of the onsets is unsure, and the birefringence may owe something to that order.", "The remaining notes are on the crystal's structure and ground state.", "The ground state's moments on protactinium are the spins alone, without the orbital moments that spin–orbit coupling brings. The real moments on protactinium, and their order, may be quite different, or they may vanish.", "The spins lie 8.6 Å or more apart and hardly couple, so they would be paramagnetic at all but the lowest temperatures.", "The ground state's band edges weren't searched for again with spin–orbit coupling, so its gap with that may be too wide."]}, "run_times": {"this_property": ["HSE06 single point with band energies, 2 runs (18 atoms, 8 k-points, bands at 3 k-points, spin-polarised): 8.7 to 9.0 min each on 32 vCPUs (Intel Xeon).", "PBEsol+U single point, 2 runs (18 atoms, 4 k-points, spin-polarised): 31 to 33 s each on 4 vCPUs (Intel Xeon).", "PBEsol+U search for the lowest filling of the orbitals (18 atoms, 4 k-points, spin-polarised, light settings): 9.3 min on 4 vCPUs (Intel Xeon).", "r²SCAN+rVV10 single point with independent-particle optics, 2 runs (18 atoms, 54 k-points, spin-polarised): 68 s (1 k-point for the optics, 59 empty bands) and 39 min (169 empty bands, k·p interpolation between the k-points) on 16 vCPUs (Intel Xeon).", "Together these used 21 vCPU-hours."]}}